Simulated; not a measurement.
{"formula": "SrMg2N2", "space_group": "P-3m1", "property": "band gap", "method": {"name": "HSE06, without phonons or spin–orbit coupling, but for the values that name the coupling", "program": "dft", "known_error": "In our tests on 150 semiconductors to which it gave 1 to 4 eV, HSE06 missed the measured gap by 0.3 eV on average, and was up to about 1 eV too narrow in ionic ones."}, "values": {"band_gap_eV": 2.91, "gap_type": "direct", "valence_top_at": "Γ", "conduction_bottom_at": "Γ", "least_direct_gap_eV": 2.91, "band_gap_with_spin_orbit_eV": 2.9}, "structure": {"cell": {"a": 3.611, "c": 6.346}, "sites": [["Sr", "1a", 0, 0, 0], ["Mg", "2d", "1/3", "2/3", 0.3694], ["N", "2d", "1/3", "2/3", 0.7195]], "relaxed_in": "r²SCAN", "starting_structure": "a calculated one from the Materials Project"}, "ground_state": {"method": "r²SCAN", "program": "dft", "energy_above_hull_meV_per_atom": 0, "band_gap_eV": 2.42, "magnetic_order": "none"}, "notes_on_the_results": {"notes": ["The gap with spin–orbit coupling is HSE06's, less the 0.01 eV that the coupling takes from the gap in r²SCAN on this structure."]}, "run_times": {"this_property": ["HSE06 single point with band energies (5 atoms, 196 k-points, bands at 3 k-points): 11 s on 16 vCPUs (Intel Xeon).", "r²SCAN+SOC single point with band energies (5 atoms, 196 k-points, with a search for the band edges): 7 s on 16 vCPUs (AMD EPYC).", "Together these used 4.8 vCPU-minutes.", "Of these, the runs added for a study of the band edges with spin–orbit coupling used 1.9 vCPU-minutes."]}}